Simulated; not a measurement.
{"formula": "Pd8AlGe2", "space_group": "C2/m", "property": "Bader charges", "method": {"name": "r²SCAN, with Bader's analysis of the density", "program": "our DFT code", "known_error": "In our tests on over 100 crystals, our DFT code's and VASP's mean charges of an element differed by 0.01 e in the median, and by about 0.3 e at most, in perchlorates, where our DFT code's match a calculation with all the electrons."}, "notes": ["Sites are numbered by element in the order of the structure's list, and are given only where an element's atoms differ by 0.05 e or more.", "A Bader charge is not an oxidation state: in a salt it's usually smaller, and in an alloy it also counts how the atoms share the space.", "Our own script averages the atoms' charges, and gives any maximum of the density on a bond between two like atoms of a non-metal or metalloid to those atoms.", "Electrons between the atoms, as in an electride, count as an atom's unless the density has a maximum there."], "values": {"mean_charges_e": {"Pd": -0.37, "Al": 1.91, "Ge": 0.53}, "charges_of_unlike_sites_e": {"Pd1": -0.35, "Pd2": -0.4, "Pd3": -0.14, "Pd4": -0.59}, "mean_basin_volumes_Å3": {"Pd": 16.7, "Al": 6.3, "Ge": 12.4}}, "structure": {"cell": {"a": 14.217, "b": 4.094, "c": 6.066, "beta": 111.08}, "sites": [["Pd", "4i", 0.0944, 0, 0.4595], ["Pd", "4i", 0.1722, 0, 0.9538], ["Pd", "4i", 0.314, 0, 0.7199], ["Pd", "4i", 0.4716, 0, 0.2161], ["Al", "2a", 0, 0, 0], ["Ge", "4i", 0.3189, 0, 0.3194]], "relaxed_in": "r²SCAN", "starting_structure": "a calculated one from the Alexandria database"}, "ground_state": {"method": "r²SCAN", "program": "our DFT code", "energy_above_hull_meV_per_atom": 37, "magnetic_order": "none"}, "notes_on_the_results": {"notes": ["The remaining notes are on the crystal's structure and ground state.", "Another structure of this formula, one from Alexandria in space group Immm, lies 14 meV per atom below the crystal."]}, "run_times": {"this_property": ["Our DFT code, r²SCAN single point with Bader charges (11 atoms, 560 k-points): 15 s on 16 vCPUs (AMD EPYC)."]}}